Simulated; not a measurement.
{"material": "amorphous Hf₅₁Si₂₇Nb₂₂ oxide", "family": "amorphous high-κ oxides", "design": {"base": "Hf", "second": "Nb", "second_percent": 22, "third": "Si", "third_percent": 27, "fourth": null, "fourth_percent": 0, "nitrogen": 0}, "nominal_atomic_percent": {"Hf": 16.4, "Nb": 7.07, "O": 67.85, "Si": 8.68}, "method": "One cell of this glass, which learned potentials quenched from the melt and DFT then relaxed. One cell's values scatter about the glass's. Springs kept the hot anions from pairing. So fast a quench leaves more disorder than a real glass has, and the composition may really crystallise or unmix. VASP then calculated the cells in r²SCAN+rVV10 at one k-point, without spin. A cell counts as relaxed if no force is over 0.15 eV/Å. A learned potential proposes how the ions follow a strain or a field, and directions in which it slides are pinned. That can leave one cell's modulus a fifth too high. The moduli are Voigt's averages, an upper bound. Neighbours are counted within 1.32 times the cation's usual distance to its three nearest anions, and their means are over the cations. The mean bond length averages each kind of bond's median. The formation energy is from the elements' crystals and molecules, whose runs had their own cutoff and k-meshes, with no correction. The electrons' responses are plain r²SCAN's. The spectrum is of independent electrons on a finer mesh, with the empty bands raised by HSE06's shift. Tauc's line is fitted where α is 30,000 to 200,000 per cm, and no gap is given where it ends well below the cells' lowest transitions. The index is at 633 nm, from ε∞ in a finite field, with that spectrum's dispersion.", "check_against_measurements": {"summary": "Against measurements on dense films and bulk glasses of oxides and oxynitrides, this method's mean error, and its root-mean-square error in a change, were: density 1% low and 5% (45 cases); Young's modulus 18% low and 21% (29 cases); index 1% high and 3% (34 cases); dielectric constant κ 3% low and 37% (76 cases); Tauc gap 13% low and 23% (31 cases, and 1 with no value). Over amorphous materials of all sorts, they were 1% high and 2% for 50 bond lengths, and 1% high and 13% for 53 coordination numbers. No formation energy or thermal conductivity was compared.", "properties": {"density": {"bar": "met", "least_change_taken_as_resolved": "12%"}, "Young's modulus": {"bar": "missed, with an error in a change of 21% (23% among films), against a bar of 11% and 64% for predicting no change", "least_change_taken_as_resolved": "26%"}, "refractive index": {"bar": "missed, with an error in a change of 4.1% among films, against a bar of 3.5% and 19% for predicting no change", "least_change_taken_as_resolved": "7%"}, "dielectric constant κ": {"bar": "missed, with an error in a change of 37% (45% among films), against a bar of 15% and 90% for predicting no change", "least_change_taken_as_resolved": "57%"}, "Tauc gap": {"bar": "missed, with an error in a change of 23%, against a bar of 9% and 39% for predicting no change", "least_change_taken_as_resolved": "26%"}, "mean bond length": {"bar": "missed, with an error in a change of 2.7% among films, against a bar of 2% and 22% for predicting no change", "least_change_taken_as_resolved": "4%"}, "mean coordination number": {"bar": "missed, with an error in a change of 13% (15% among films), against a bar of 10% and 69% for predicting no change", "least_change_taken_as_resolved": "17%"}}}, "atoms_in_the_cell": {"Hf": 16, "Nb": 8, "O": 70, "Si": 9}, "density_g_per_cm3": 5.864, "youngs_modulus_gpa": 117.573, "mean_coordination": 5.576, "mean_bond_length_angstrom": 1.989, "formation_energy_ev_per_atom": -3.246, "static_dielectric_constant": 13.425, "refractive_index": 1.921, "tauc_gap_ev": 4.528, "bulk_modulus_gpa": 87.357, "shear_modulus_gpa": 46.082, "electronic_dielectric_constant": 3.568, "hse06_gap_between_levels_at_gamma_ev": 4.175, "failures": [], "structure_from_the_learned_potential": {"cubic_cell_side_angstrom": 11.273, "positions_angstrom": {"Hf": [[10.991, 10.741, 5.587], [6.643, 8.016, 9.318], [6.023, 2.203, 10.084], [6.688, 3.968, 5.418], [5.774, 7.759, 5.625], [2.791, 1.663, 9.654], [9.849, 4.276, 5.258], [7.88, 10.346, 3.645], [3.161, 8.014, 9.522], [3.668, 2.505, 1.338], [8.466, 0.237, 0.786], [4.026, 2.487, 6.712], [5.342, 10.446, 0.017], [9.203, 2.226, 9.278], [7.584, 0.964, 6.562], [2.612, 8.608, 5.568]], "Nb": [[3.749, 5.407, 4.268], [7.378, 6.578, 3.183], [4.118, 5.012, 9.421], [4.659, 10.168, 7.426], [9.18, 7.408, 7.008], [10.98, 7.427, 3.937], [1.38, 2.836, 4.264], [4.23, 8.134, 1.985]], "O": [[5.91, 5.973, 4.44], [9.904, 5.734, 6.773], [5.979, 2.219, 6.288], [6.838, 8.589, 4.084], [6.883, 4.838, 7.149], [10.57, 3.138, 3.576], [1.929, 1.598, 0.308], [0.178, 0.978, 4.163], [5.88, 8.329, 7.514], [4.489, 1.398, 2.755], [2.062, 11.211, 9.103], [9.031, 0.354, 8.056], [4.667, 9.941, 1.815], [0.282, 3.379, 6.131], [5.04, 6.784, 9.579], [3.876, 6.808, 5.58], [6.578, 2.839, 3.305], [10.904, 9.936, 8.548], [2.062, 2.749, 2.574], [4.573, 9.409, 5.555], [0.14, 0.932, 6.814], [10.773, 5.638, 4.058], [8.862, 1.06, 3.003], [8.563, 8.877, 8.369], [2.715, 9.065, 3.426], [4.568, 1.965, 8.728], [2.64, 2.025, 5.235], [1.457, 8.832, 10.038], [2.164, 2.495, 7.855], [4.602, 3.922, 5.213], [6.777, 0.458, 10.801], [4.507, 4.234, 2.431], [6.381, 10.858, 7.373], [10.174, 8.409, 5.787], [3.528, 3.602, 10.639], [6.183, 4.346, 9.645], [4.301, 1.067, 11.067], [1.418, 9.982, 6.109], [8.838, 9.959, 2.013], [6.536, 0.469, 4.533], [3.633, 8.002, 0.294], [0.197, 11.093, 10.799], [6.639, 8.981, 11.001], [2.6, 6.091, 9.439], [1.499, 10.576, 1.694], [7.299, 2.02, 8.541], [3.835, 0.4, 6.905], [3.408, 6.599, 2.877], [11.115, 2.561, 8.798], [10.891, 1.222, 1.586], [8.172, 5.043, 4.378], [3.175, 8.637, 7.604], [9.019, 7.369, 3.169], [8.792, 4.125, 9.006], [7.135, 5.083, 1.948], [7.727, 7.212, 6.038], [2.088, 4.63, 4.478], [1.185, 7.332, 5.048], [4.592, 9.743, 9.463], [0.058, 9.682, 3.807], [8.87, 10.889, 5.388], [7.845, 6.469, 8.903], [9.034, 10.476, 10.432], [5.835, 2.953, 0.787], [8.473, 2.819, 5.834], [0.645, 7.892, 2.312], [6.734, 0.235, 2.077], [5.926, 7.364, 2.04], [8.832, 2.036, 11.152], [4.035, 4.378, 7.757]], "Si": [[0.84, 0.501, 0.823], [6.081, 3.884, 2.084], [0.86, 10.235, 9.578], [9.328, 10.251, 8.892], [0.589, 2.343, 7.392], [7.43, 4.886, 8.676], [1.255, 9.375, 2.743], [10.344, 1.588, 3.094], [6.029, 1.232, 3.186]]}}, "structure_relaxed_by_dft": {"cubic_cell_side_angstrom": 11.208, "positions_angstrom": {"Hf": [[10.734, 10.655, 5.635], [6.631, 8.026, 9.442], [6.192, 2.1, 10.061], [6.626, 3.925, 5.312], [5.677, 7.506, 5.721], [2.897, 1.489, 9.572], [9.848, 4.298, 5.203], [7.464, 10.085, 3.391], [3.311, 7.998, 9.619], [3.534, 2.474, 1.27], [8.438, 0.514, 0.753], [4.06, 2.477, 6.737], [5.417, 10.343, 0.327], [9.132, 2.202, 9.171], [7.573, 0.878, 6.246], [2.553, 8.538, 5.698]], "Nb": [[3.618, 5.298, 4.211], [7.33, 6.501, 3.194], [4.147, 4.915, 9.448], [4.763, 10.031, 7.446], [9.095, 7.382, 7.09], [10.878, 7.48, 3.914], [1.343, 2.585, 4.289], [4.269, 8.172, 2.185]], "O": [[5.833, 5.813, 4.403], [9.867, 5.764, 6.704], [5.964, 2.159, 6.175], [6.637, 8.308, 4.082], [6.755, 4.882, 7.023], [10.539, 3.234, 3.498], [1.862, 1.534, 0.2], [11.147, 0.991, 4.069], [5.824, 8.101, 7.586], [4.347, 1.373, 2.705], [2.08, 10.951, 9.218], [9.228, 0.038, 7.339], [5.304, 9.753, 2.366], [0.325, 3.403, 6.116], [5.095, 6.723, 9.832], [3.762, 6.658, 5.589], [6.404, 2.892, 3.268], [10.906, 9.753, 8.605], [1.943, 2.533, 2.562], [4.556, 9.227, 5.622], [0.33, 0.961, 6.623], [10.639, 5.694, 3.963], [8.645, 1.451, 2.67], [8.478, 8.93, 8.557], [2.74, 9.098, 3.551], [4.676, 2.04, 8.737], [2.71, 1.925, 5.239], [1.485, 8.528, 10.099], [2.208, 2.453, 7.868], [4.511, 3.884, 5.216], [6.798, 0.271, 10.627], [4.363, 4.242, 2.391], [6.465, 10.65, 7.111], [10.065, 8.501, 5.929], [3.41, 3.514, 10.583], [6.221, 4.29, 9.533], [4.319, 0.958, 11.063], [1.296, 9.894, 6.063], [8.632, 10.061, 1.828], [6.401, 0.439, 4.351], [3.807, 8.687, 0.451], [0.228, 10.666, 10.985], [6.727, 8.906, 11.176], [2.712, 6.086, 9.502], [1.565, 10.728, 1.943], [7.402, 1.744, 8.334], [3.86, 0.364, 7.132], [3.348, 6.632, 2.89], [11.062, 2.445, 8.737], [10.716, 1.257, 1.435], [8.135, 5.05, 4.332], [3.157, 8.584, 7.708], [8.894, 7.484, 3.157], [8.752, 4.069, 8.668], [7.073, 5.048, 1.888], [7.707, 7.189, 6.023], [1.993, 4.471, 4.328], [1.108, 7.308, 5.066], [4.88, 9.595, 9.452], [11.2, 9.666, 3.837], [8.666, 10.751, 4.895], [7.829, 6.467, 8.803], [9.21, 0.096, 9.946], [5.675, 2.973, 0.734], [8.451, 2.791, 5.66], [0.696, 7.962, 2.334], [6.588, 0.475, 1.823], [5.796, 7.165, 2.01], [8.24, 2.378, 10.924], [4.021, 4.39, 7.743]], "Si": [[0.824, 0.468, 0.86], [5.945, 3.922, 2.01], [0.896, 9.948, 9.687], [9.371, 10.311, 8.675], [0.65, 2.325, 7.349], [7.394, 4.892, 8.523], [1.279, 9.427, 2.865], [10.168, 1.741, 2.96], [5.896, 1.297, 3.079]]}}, "run_times": ["melt and quench on the learned potential PET-MAD-S 1.6 (with VASP's single points, to correct its pressure), 6 runs (96 to 103 atoms): 4,176 to 7,255 s each on 4 vCPUs (AMD EPYC, Intel Xeon).", "r²SCAN+rVV10 relaxation in VASP, 6 runs (96 to 103 atoms): 424 to 1,623 s each on 16 vCPUs (AMD EPYC).", "r²SCAN response to a field in VASP, 4 runs (99 to 103 atoms): 2,412 to 3,460 s each on 16 vCPUs (AMD EPYC).", "r²SCAN+rVV10 force constants in VASP, 4 runs (99 to 103 atoms): 585 to 2,006 s each on 16 vCPUs (AMD EPYC).", "r²SCAN+rVV10 elastic constants in VASP, 6 runs (96 to 103 atoms): 807 to 1,933 s each on 16 vCPUs (AMD EPYC, Intel Xeon).", "HSE06 levels in VASP, 4 runs (99 to 103 atoms): 205 to 342 s each on 16 vCPUs (AMD EPYC).", "r²SCAN optical spectrum in VASP, 4 runs (99 to 103 atoms): 750 to 971 s each on 16 vCPUs (AMD EPYC).", "r²SCAN response to a field in VASP (again, by damped steps, as the Born charges had missed their sum rule) (103 atoms): 3,386 s on 16 vCPUs (AMD EPYC)."]}